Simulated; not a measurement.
{"material": "MoSe₂ on GeSe", "family": "stacked monolayers of unlike semiconductors", "design": {"first": "GeSe", "second": "MoSe2"}, "what": "The band offsets of one monolayer on another. The barrier for an electron is the second sheet's conduction edge less the first's, and for a hole the first's valence edge less the second's. Where a sheet's two faces are of different elements, the one named last faces the other sheet. A polar sheet's free structure may be given either way up. No sheet's stability was tested. Structures are Cartesian, in Å.", "method": "Each free sheet is relaxed in r²SCAN+rVV10 within its structure type, after a rough relaxation in PBEsol. Its band edges against the vacuum are HSE06's, with r²SCAN's shift by spin–orbit coupling. A slightly strained common cell, relaxed in r²SCAN+rVV10, adds the dipole that joining makes. It stands for a twisted or incommensurate stack, on which the spacing and binding depend. The sheets' mixing of states and screening of each other are left out, as are excitons, and an alloy is one ordered cell. All is in VASP, without spin polarisation.", "check_against_measurements": {"summary": "No barrier for electrons was scored against a measurement in this family. Five between dichalcogenides of Mo, W or Pt were missed by 0.07 eV on average (Baranowski 2017, Li 2021, Catanzaro 2023, Zhao 2024, Zhang 2025). The one that was found for another sheet, from MoS₂ into BN, is converted from two measurements for holes that disagree (Xing 2020, Huberich 2026), and the calculation is 1.3 eV under their mean. The barrier for holes failed its check, mostly through doubtful measurements that it missed by up to 2.8 eV, as from WSe₂ into SnS₂ (Zribi 2019). It was 0.4 to 0.5 eV too small into BN from three dichalcogenides (Ulstrup 2019, Sushko 2020, Magorrian 2022), and 0.4 too large from MoSe₂ into PbI₂ (Xiao 2020). From WS₂ into GaS it is 0.97 eV, against 0.58 for stoichiometric GaS and 0.92 for a sulphur-poor film (Lu 2021). The least change below is a guess from those misses. No binding energy was checked.", "properties": {"barrier for electrons": {"bar": "unchecked", "least_change_taken_as_resolved": "0.6 eV"}}, "failed": {"barrier for holes": "an error in a change of 1.12 eV, against a bar of 0.35 and 1.07 for predicting no change, mostly through three doubtful measurements among nine"}}, "caution": "Some of these results are doubtful; see the notes after them.", "first": {"name": "GeSe", "formula": "GeSe", "structure_type": "puckered, like black phosphorus", "edges_against_the_facing_vacuum_eV": {"r2SCAN": {"valence": -4.908, "conduction": -3.314}, "HSE06": {"valence": -5.065, "conduction": -3.193}, "HSE06_with_spin_orbit_shift": {"valence": -5.048, "conduction": -3.229}}, "edges_in_this_cell's_zone": ["0.55 Å⁻¹ from Γ", "0.65 Å⁻¹ from Γ"], "gap_eV": 1.819, "least_direct_gap_eV": 2.076, "vacuum_rise_from_far_to_facing_side_eV": -0.0, "before_relaxing": {"symbols": ["Ge", "Se", "Ge", "Se"], "cell": [[3.96, 0.0, 0.0], [0.0, 4.368, 0.0], [0.0, 0.0, 16.544]], "positions": [[0.0, 0.17472, 9.544], [1.98, 2.00928, 9.544], [1.98, 2.35872, 7.0], [0.0, -0.17472, 7.0]]}, "relaxed": {"symbols": ["Ge", "Se", "Ge", "Se"], "cell": [[3.786147, 0.0, 0.0], [0.0, 4.580577, 0.0], [0.0, 0.0, 16.58345]], "positions": [[0.0, 0.279277, 9.58345], [1.893074, 2.011011, 9.462981], [1.893074, 2.569566, 7.0], [0.0, 4.3013, 7.120468]]}}, "second": {"name": "MoSe2", "formula": "MoSe2", "structure_type": "trigonal prisms, like MoS₂", "edges_against_the_facing_vacuum_eV": {"r2SCAN": {"valence": -5.551, "conduction": -3.987}, "HSE06": {"valence": -5.744, "conduction": -3.84}, "HSE06_with_spin_orbit_shift": {"valence": -5.643, "conduction": -3.849}}, "edges_in_this_cell's_zone": ["K", "K"], "gap_eV": 1.795, "least_direct_gap_eV": 1.795, "vacuum_rise_from_far_to_facing_side_eV": 0.0, "before_relaxing": {"symbols": ["Se", "Mo", "Se"], "cell": [[3.3536, 0.0, 0.0], [-1.6768, 2.904303, 0.0], [0.0, 0.0, 17.349461]], "positions": [[-0.0, 1.936202, 7.0], [0.0, 0.0, 8.674731], [-0.0, 1.936202, 10.349461]]}, "relaxed": {"symbols": ["Se", "Mo", "Se"], "cell": [[3.307754, 0.0, 0.0], [-1.653877, 2.864599, 0.0], [0.0, 0.0, 17.318361]], "positions": [[-0.0, 1.909733, 7.0], [-0.0, 0.0, 8.65918], [-0.0, 1.909733, 10.318361]]}}, "alignment": "type II, with electrons in MoSe₂ and holes in GeSe, 1.22 eV apart", "barriers_from_first_into_second_eV": {"electron": -0.602, "hole": 0.577}, "stack": {"principal_strains": [[0.0044, -0.0184], [0.0195, -0.0044]], "spacing_A": 3.341, "rigid_binding_meV_per_A2": 20.25, "rise_of_second_sheet_by_the_dipole_eV": 0.018, "before_relaxing": {"symbols": ["Ge", "Se", "Ge", "Se", "Ge", "Se", "Ge", "Se", "Ge", "Se", "Ge", "Se", "Ge", "Se", "Ge", "Se", "Ge", "Se", "Ge", "Se", "Ge", "Se", "Ge", "Se", "Ge", "Se", "Ge", "Se", "Ge", "Se", "Ge", "Se", "Ge", "Se", "Ge", "Se", "Se", "Mo", "Se", "Se", "Mo", "Se", "Se", "Mo", "Se", "Se", "Mo", "Se", "Se", "Mo", "Se", "Se", "Mo", "Se", "Se", "Mo", "Se", "Se", "Mo", "Se", "Se", "Mo", "Se", "Se", "Mo", "Se", "Se", "Mo", "Se", "Se", "Mo", "Se", "Se", "Mo", "Se", "Se", "Mo", "Se", "Se", "Mo", "Se", "Se", "Mo", "Se"], "cell": [[11.408528, 0.0, 0.0], [-0.0, 13.488791, 0.0], [0.0, 0.0, 23.600811]], "positions": [[-0.0, 0.274136, 9.58345], [1.901422, 1.973995, 9.462981], [1.901422, 2.522269, 7.0], [-0.0, 4.222127, 7.120468], [-0.0, 4.7704, 9.58345], [1.901422, 6.470258, 9.462981], [1.901422, 7.018532, 7.0], [-0.0, 8.718391, 7.120468], [-0.0, 9.266664, 9.58345], [1.901422, 10.966522, 9.462981], [1.901422, 11.514796, 7.0], [-0.0, 13.214654, 7.120468], [3.802843, 0.274136, 9.58345], [5.704264, 1.973995, 9.462981], [5.704264, 2.522269, 7.0], [3.802843, 4.222127, 7.120468], [3.802843, 4.7704, 9.58345], [5.704264, 6.470258, 9.462981], [5.704264, 7.018532, 7.0], [3.802843, 8.718391, 7.120468], [3.802843, 9.266664, 9.58345], [5.704264, 10.966522, 9.462981], [5.704264, 11.514796, 7.0], [3.802843, 13.214654, 7.120468], [7.605685, 0.274136, 9.58345], [9.507107, 1.973995, 9.462981], [9.507107, 2.522269, 7.0], [7.605685, 4.222127, 7.120468], [7.605685, 4.7704, 9.58345], [9.507107, 6.470258, 9.462981], [9.507107, 7.018532, 7.0], [7.605685, 8.718391, 7.120468], [7.605685, 9.266664, 9.58345], [9.507107, 10.966522, 9.462981], [9.507107, 11.514796, 7.0], [7.605685, 13.214654, 7.120468], [9.817107, 10.286593, 16.600811], [8.866396, 11.972692, 14.941631], [9.817107, 10.286593, 13.28245], [4.112843, 10.286593, 16.600811], [3.162132, 11.972692, 14.941631], [4.112843, 10.286593, 13.28245], [6.964975, 8.600494, 16.600811], [6.014264, 10.286593, 14.941631], [6.964975, 8.600494, 13.28245], [9.817107, 6.914395, 16.600811], [8.866396, 8.600494, 14.941631], [9.817107, 6.914395, 13.28245], [1.260711, 8.600494, 16.600811], [0.31, 10.286593, 14.941631], [1.260711, 8.600494, 13.28245], [4.112843, 6.914395, 16.600811], [3.162132, 8.600494, 14.941631], [4.112843, 6.914395, 13.28245], [6.964975, 5.228296, 16.600811], [6.014264, 6.914395, 14.941631], [6.964975, 5.228296, 13.28245], [9.817107, 3.542197, 16.600811], [8.866396, 5.228297, 14.941631], [9.817107, 3.542197, 13.28245], [1.260711, 5.228296, 16.600811], [0.31, 6.914395, 14.941631], [1.260711, 5.228296, 13.28245], [4.112843, 3.542197, 16.600811], [3.162132, 5.228297, 14.941631], [4.112843, 3.542197, 13.28245], [6.964975, 1.856099, 16.600811], [6.014264, 3.542198, 14.941631], [6.964975, 1.856099, 13.28245], [9.817107, 0.17, 16.600811], [8.866396, 1.856099, 14.941631], [9.817107, 0.17, 13.28245], [1.260711, 1.856099, 16.600811], [0.31, 3.542198, 14.941631], [1.260711, 1.856099, 13.28245], [4.112843, 0.17, 16.600811], [3.162132, 1.856099, 14.941631], [4.112843, 0.17, 13.28245], [6.964975, 11.972692, 16.600811], [6.014264, 0.17, 14.941631], [6.964975, 11.972692, 13.28245], [1.260711, 11.972692, 16.600811], [0.31, 0.17, 14.941631], [1.260711, 11.972692, 13.28245]]}, "relaxed": {"symbols": ["Ge", "Se", "Ge", "Se", "Ge", "Se", "Ge", "Se", "Ge", "Se", "Ge", "Se", "Ge", "Se", "Ge", "Se", "Ge", "Se", "Ge", "Se", "Ge", "Se", "Ge", "Se", "Ge", "Se", "Ge", "Se", "Ge", "Se", "Ge", "Se", "Ge", "Se", "Ge", "Se", "Se", "Mo", "Se", "Se", "Mo", "Se", "Se", "Mo", "Se", "Se", "Mo", "Se", "Se", "Mo", "Se", "Se", "Mo", "Se", "Se", "Mo", "Se", "Se", "Mo", "Se", "Se", "Mo", "Se", "Se", "Mo", "Se", "Se", "Mo", "Se", "Se", "Mo", "Se", "Se", "Mo", "Se", "Se", "Mo", "Se", "Se", "Mo", "Se", "Se", "Mo", "Se"], "cell": [[11.408528, 0.0, 0.0], [0.0, 13.488791, 0.0], [0.0, 0.0, 23.262856]], "positions": [[0.008181, 0.272358, 9.627402], [1.91341, 2.00831, 9.469027], [1.90443, 2.509799, 7.001428], [-0.002479, 4.23209, 7.142976], [-0.00141, 4.751561, 9.619804], [1.893361, 6.498898, 9.49629], [1.898789, 7.015001, 7.018559], [-0.005685, 8.736319, 7.144558], [-0.012111, 9.258926, 9.624689], [1.905132, 10.970413, 9.494414], [1.90048, 11.484157, 7.010353], [0.006279, 13.21854, 7.149534], [3.795597, 0.252062, 9.576552], [5.689143, 1.996162, 9.495214], [5.69869, 2.504851, 7.012427], [3.804948, 4.239897, 7.131677], [3.799782, 4.766282, 9.610826], [5.718607, 6.488461, 9.503277], [5.706855, 7.010271, 7.02069], [3.805644, 8.731737, 7.143052], [3.804152, 9.245412, 9.632255], [5.700965, 10.980537, 9.503814], [5.704858, 11.486, 7.016931], [3.802501, 13.211567, 7.097505], [7.601196, 0.273759, 9.63129], [9.507057, 1.991928, 9.500349], [9.507139, 2.505438, 7.014738], [7.602857, 4.22306, 7.120399], [7.607731, 4.739054, 9.604503], [9.496983, 6.479698, 9.468155], [9.504765, 7.011117, 7.0], [7.606008, 8.738739, 7.117658], [7.61678, 9.259461, 9.5975], [9.506183, 11.014429, 9.472125], [9.506061, 11.492398, 7.005604], [7.597711, 13.220092, 7.148239], [9.817131, 10.283454, 16.25731], [8.872836, 11.968617, 14.604762], [9.815542, 10.274594, 12.960083], [4.109508, 10.287443, 16.254309], [3.164556, 11.974303, 14.605499], [4.10606, 10.287926, 12.954195], [6.956804, 8.603134, 16.258814], [6.019521, 10.29041, 14.603496], [6.957115, 8.599525, 12.956865], [9.819138, 6.912886, 16.259358], [8.869301, 8.597194, 14.611642], [9.819407, 6.918447, 12.962074], [1.261796, 8.602603, 16.256861], [0.31983, 10.285603, 14.604814], [1.265644, 8.602245, 12.948425], [4.106853, 6.910518, 16.257574], [3.169383, 8.598038, 14.604968], [4.107848, 6.911832, 12.947389], [6.961522, 5.228045, 16.255129], [6.013849, 6.915933, 14.608468], [6.961273, 5.234073, 12.95884], [9.812037, 3.542189, 16.259206], [8.874265, 5.229039, 14.607275], [9.815642, 3.547904, 12.948203], [1.261355, 5.228873, 16.256017], [0.321734, 6.917068, 14.605759], [1.257888, 5.222224, 12.956453], [4.113051, 3.539924, 16.256942], [3.170806, 5.223842, 14.603327], [4.110097, 3.53313, 12.950866], [6.966813, 1.857887, 16.254168], [6.02134, 3.5397, 14.602635], [6.972874, 1.857596, 12.950081], [9.808886, 0.16744, 16.258404], [8.876264, 1.857087, 14.603295], [9.815106, 0.164917, 12.951131], [1.255382, 1.857427, 16.262856], [0.311076, 3.543406, 14.610048], [1.247821, 1.852374, 12.965761], [4.114805, 0.168754, 16.255266], [3.165733, 1.855695, 14.610275], [4.112827, 0.173474, 12.962095], [6.964559, 11.972881, 16.255534], [6.028372, 0.1708, 14.603192], [6.968964, 11.972093, 12.946606], [1.258508, 11.971511, 16.259963], [0.310384, 0.168132, 14.614298], [1.252089, 11.981859, 12.954215]]}}, "notes_on_the_results": {"warnings": ["One barrier is too near zero for this method to settle the type of alignment."]}, "run_times": ["r²SCAN+rVV10 relaxation of a free sheet in VASP, on 8×8 k-points (4 atoms): 1,366 s on 16 vCPUs (AMD EPYC).", "r²SCAN and HSE06 bands of a free sheet in VASP, on 12×10 k-points (4 atoms): 320 s on 16 vCPUs (AMD EPYC).", "r²SCAN bands of a free sheet with spin–orbit coupling in VASP, on 36×30 k-points (4 atoms): 1,749 s on 16 vCPUs (AMD EPYC).", "r²SCAN+rVV10 relaxation of a free sheet in VASP, on 10×10 k-points (3 atoms): 293 s on 16 vCPUs (Intel Xeon).", "r²SCAN and HSE06 bands of a free sheet in VASP, on 18×18 k-points (3 atoms): 258 s on 16 vCPUs (Intel Xeon).", "r²SCAN bands of a free sheet with spin–orbit coupling in VASP, on 36×36 k-points (3 atoms): 449 s on 16 vCPUs (Intel Xeon).", "r²SCAN+rVV10 search for the stack's spacing in VASP, on 2×2 k-points (84 atoms): 2,236 s on 60 vCPUs (Intel Xeon).", "r²SCAN+rVV10 relaxation of the stack in VASP, on 2×2 k-points (84 atoms): 1,229 s on 60 vCPUs (Intel Xeon).", "r²SCAN+rVV10 energy and dipole of the stack in VASP, on 2×2 k-points (84 atoms): 386 s on 60 vCPUs (Intel Xeon).", "r²SCAN+rVV10 energy and dipole of the stack's lower sheet in VASP, on 2×2 k-points (36 atoms): 2,337 s on 60 vCPUs (AMD EPYC).", "r²SCAN+rVV10 energy and dipole of the stack's upper sheet in VASP, on 2×2 k-points (48 atoms): 423 s on 60 vCPUs (Intel Xeon)."]}